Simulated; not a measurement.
{"formula": "BaAgP", "space_group": "P-6m2", "property": "electric field gradients and quadrupole couplings", "method": {"name": "r²SCAN+rVV10", "program": "dft", "known_error": "In our tests on 74 crystals, 83 quadrupole couplings of various elements lay typically 10% from the measured ones, and within 25% four times in five, though small ones can be far off."}, "notes": ["The gradients are for atoms at rest. Vzz is the tensor's principal value of largest size. A coupling is the size of eQVzz/h, for the isotope's tabulated quadrupole moment Q (Stone, IAEA, INDC(NDS)-0833, 2021)."], "caution": "The crystal's structure or ground state is in some doubt; see the notes after the results.", "structure": {"cell": {"a": 4.443, "c": 4.52}, "sites": [["Ba", "1a", 0, 0, 0], ["Ag", "1d", "1/3", "2/3", 0.5], ["P", "1f", "2/3", "1/3", 0.5]], "relaxed_in": "r²SCAN+rVV10", "starting_structure": "a calculated one from the Alexandria database"}, "values": {"sites": {"Ba": {"Vzz_1e21_V_per_m2": -6.84, "asymmetry": 0.0, "Vzz_axis": "along c", "isotope": "137Ba", "quadrupole_coupling_size_MHz": 39.0, "highest_NQR_line_MHz": 19.5}, "Ag": {"Vzz_1e21_V_per_m2": 25.1, "asymmetry": 0.0}, "P": {"Vzz_1e21_V_per_m2": -4.28, "asymmetry": 0.0}}}, "ground_state": {"method": "r²SCAN+rVV10", "program": "dft", "energy_above_hull_meV_per_atom": 21, "magnetic_order": "none"}, "notes_on_the_results": {"notes": ["The remaining notes are on the crystal's structure and ground state.", "The crystal lies 21 meV per atom above another structure of this formula, a measured one (COD 7209317) in space group P6_3/mmc.", "In r²SCAN+rVV10, a gap as narrow as this crystal's is often half the real one, or less."]}, "run_times": {"this_property": ["r²SCAN+rVV10 single point with electric field gradients (3 atoms, 648 k-points): 7 s on 4 vCPUs (AMD EPYC)."]}}